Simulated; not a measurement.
{"title": "Selective deposition: binding and first reactions of SiMe₂(tBu)(NMe₂) [(tert-butyl)(dimethylamino)dimethylsilane] on amorphous Si₃N₄ with 4.3 NH₂ and 4.3 NH per nm²", "notation": "A star marks what is bound to the surface. Me is methyl, tBu is tert-butyl and NMe₂ is dimethylamido.", "series": [{"series": "Selective deposition: SiMe₂(tBu)(NMe₂) [(tert-butyl)(dimethylamino)dimethylsilane] on each surface", "what_changes": "the surface"}, {"series": "Selective deposition: each inhibitor on amorphous Si₃N₄ with 4.3 NH₂ and 4.3 NH per nm²", "what_changes": "the inhibitor"}], "method": {"slab": "The slab was cut from a glass that learned NEP potentials quenched from the melt, and that r²SCAN+rVV10 relaxed to zero stress. Its lower part is held, and the cut bonds there are capped with H. The learned PET-MAD-S 1.6 annealed both the glass and the slab's top, and r²SCAN+rVV10 then chose among several forms. For this record DFT relaxed all but the 39 held atoms of the slab's 105 (Si₃₁N₄₆H₂₈), in a periodic cell of 10.73 by 10.87 Å at 87° (1.16 nm²) that is 30 Å high.", "dft": "Plane-wave PAW DFT in our DFT code, with a cutoff of 510 eV (around which the plane waves fade out), the Γ point alone, Gaussian smearing of 0.01 eV and a dipole correction. Each gas is one molecule in a box, at the same cutoff. Structures were converged on r²SCAN+rVV10's own forces, to 0.03 eV/Å unless a doubt says otherwise, by our optimiser, in which a learned potential only chooses the next point. Each energy is then a single point with a search for lower electronic states, magnetic ones included. The values in HSE06-D3(BJ), optB88-vdW, rev-vdW-DF2 and ωB97M-V are such single points on r²SCAN+rVV10's structures, and not those methods' own minima or saddles. VASP 6.6.1 repeated r²SCAN+rVV10's single points, with its own PAW datasets and a cutoff of 600 eV.", "search_for_poses": "Poses of the whole molecule were proposed by the learned potential PET-MAD-S 1.6.0 and another learned potential, from 240 starts and by brief heating. DFT relaxed 6 of the lowest. The bound state is the lowest that stayed whole, of those and of the reactions' own starts, and a lower one may exist.", "search_for_reactions": "The sorts of reaction were chosen by rule, from the molecule's groups and the face's sites. Each was searched with the potential PET-MAD (PET-MAD-S 1.6, learned from r²SCAN without spin), with D3(BJ) added, from many docked starts at a few sites of each kind and from the lowest poses, by climbing from half-made bonds and by driving them. A second search with a learned potential proposed further paths. DFT followed the likeliest paths of the likeliest sorts, going by their tops and by how firmly their products are held. A product is its own path's, and a lower one may lie at another site. A saddle has a negative curvature in DFT, and was followed down on both sides. No barrier was searched for between the gas, the bound state and a path's own start. A lower path, or another reaction altogether, may exist.", "warnings": "The optimiser's points go through the program's interface for dynamics, which can warn of a trajectory's energy whenever the search jumps to an unrelated structure. A real change of electronic state at a given structure shows against its single point, and is then listed as a doubt.", "states": "All of these are r²SCAN+rVV10's, unless a key names another method. An atom's number is its place in the cell, and a bonded neighbour is any atom within about 1.3 times the sum of the covalent radii, which at a saddle can be a mere contact. Energies count from the surface before the step, with any arriving gas far away. An imaginary wavenumber is from DFT's curvature along a direction that the optimiser's model gave, so its size is a lower limit. A slab's gap and edges are those of the whole thin slab at its k-points, surface states and underside included, so they aren't the material's own. Where a molecule has no bound empty level, its LUMO is a state of its box. The dipole is the whole cell's, and is positive where its positive end is on top. Lists of vibrations hold the other atoms still, and so can give a smaller imaginary one. Positions are those of the molecule and the atoms that hold it, with the vacuum along +z."}, "known_errors": ["This method's transition states missed our check against measurements: r²SCAN+rVV10 put 18 of 19, mostly of small molecules on silicon and metals, lower against the gas than experiments do, and was off by 0.38 eV on average (76% of their mean size, or 3.7 decades in a rate at 250 °C), and rev-vdW-DF2 by 0.30 eV (59%). A second check judged r²SCAN+rVV10's mean errors by pass marks that we fixed beforehand. Its measurements are mostly of small molecules, and its desorptions mostly of weakly bound ones, near 200 K. The 55 free-energy barriers to desorption from metals were 22% off, mostly too high, which passes, but is no better than guessing one value for all (rev-vdW-DF2 was 30% off, mostly too low, and misses). Without Au and Ag r²SCAN+rVV10's error is 32%, which would miss. The 31 on bare oxides and graphite were 18% off, which passes (rev-vdW-DF2 was 29% off, and misses). The 20 prefactors of desorption were 1.5 decades off, mostly too high, which only just passes, but is no better than guessing one value for all. The 16 free-energy barriers to a first reaction on metals were 26% off, mostly too low, which misses (rev-vdW-DF2 was 26% off, mostly too low, and misses). The 14 free-energy barriers to a layer's decomposition on metals were 51% off, mostly too high, which misses, and is no better than guessing one value for all (rev-vdW-DF2 was 50% off, and misses). The worst was four times too high, in a perfect layer that left its fragments no free site, and 3 more layers gave no value. The 10 chances that a precursor reacts at a collision were 4.2 decades off, too high in 8, which misses, and is no better than guessing one value for all (rev-vdW-DF2 was 4.0 decades off, too high in 8, and misses). About half of those references are our estimates from the dose that saturates a face, whereas the calculation is for its best site. The 12 chances that H₂ or CH₄ reacts at a collision with a metal were 1.6 decades off, too high in 12, which passes (rev-vdW-DF2 was 1.0 decades off, too high in 10, and passes). The 43 full layers' densities were 27% off, which misses. On metals the outcome was right for 42 of 43 molecules that react on heating, and 18 of 27 that leave whole, which misses. Another 5 of its slowest cases hadn't ended. No rate was checked for a precursor of Mo, Ru or Hf, on a native oxide, or for any precursor on a layer.", "In r²SCAN+rVV10, 39 bound states moved by 0.02 eV on average (1% of the binding), and by 0.2 eV at most. The tops of 34 fastest reactions moved by 0.11 eV (11% of the barrier): four were lower by 0.1 to 0.5 eV, and three were higher, the worst by 0.8 and 1.2 eV. Once a slower reaction's top fell by 0.5 eV, which made it the fastest. Both searches share their potentials and their rules for sites, so they can miss the same path.", "Outside the rates, energies are electronic ones, extrapolated to no smearing, with no zero-point, thermal or entropy terms and no spin–orbit coupling. They hold for this slab and coverage, and the slab's size wasn't varied for this case.", "The face is one ideal slab, without steps, defects or impurities other than any that its description names, and it carries one such molecule in each cell.", "These are calculated steps on ideal slabs, and no forecast of whether or where a film grows, even where the methods agree. A rule that we built on such steps called 22 of 50 published cases of selective deposition rightly (44%), where always saying “no selectivity” gets 25.", "The Si₃N₄ slab isn't in its lowest form. The values here count from the slab as it was prepared, unless they say otherwise."], "doubts": ["This is one patch of 1.2 nm² of one glass, whose sites differ from each other and from other patches'. Its top has tetrahedra that share an edge, which may be unusually reactive."], "binding": {"value": {"quantity": "adsorption energy, which is negative where it binds. With its sign turned it's the barrier to desorption, if none lies in the way of adsorption", "eV": {"r²SCAN+rVV10": -0.72, "HSE06-D3(BJ)": -0.77, "optB88-vdW": -0.86, "rev-vdW-DF2": -0.63, "ωB97M-V": -0.8, "r²SCAN+rVV10 in VASP": -0.74}, "agreement": "The slab's 5 methods with dispersion agree on the sign, and span 0.23 eV, or 32% of r²SCAN+rVV10's value."}, "relaxed_poses_above_the_lowest_in_r²SCAN+rVV10_eV": "0.00, 0.01, 0.01, 0.01, 0.03, 0.08. These are the relaxations' own energies, before any search for a lower magnetic state.", "held_by": "1 hydrogen bond between its N and the face's H", "shortest_distances_Å": {"its N to the face's H": 2.18}, "states": {"the surface alone": {"bonded_neighbours_Å": {"H102": "N100 1.01", "H105": "N103 1.01"}, "bader_charges_e": {"H102": 0.38, "H105": 0.38}, "gap_eV": {"r²SCAN+rVV10": 3.77, "HSE06-D3(BJ)": 4.4}, "band_edges_from_the_vacuum_eV": {"r²SCAN+rVV10": {"highest_filled": -4.53, "lowest_empty": -0.76}, "HSE06-D3(BJ)": {"highest_filled": -5.15, "lowest_empty": -0.75}}, "dipole_e_Å": 0.48}, "the free molecule": {"bonded_neighbours_Å": {"Si106": "N129 1.73, C107 1.87, C111 1.87, C116 1.91", "C107": "H109 1.09, H110 1.09, H108 1.09, Si106 1.87", "N129": "C128 1.45, C130 1.45, Si106 1.73"}, "bader_charges_e": {"Si106": 2.99, "C107": -0.73, "N129": -1.53}, "homo_lumo_gap_eV": {"r²SCAN+rVV10": 4.62, "HSE06-D3(BJ)": 4.98}}, "the bound molecule": {"bonded_neighbours_Å": {"H102": "N100 1.02", "H105": "N103 1.01", "Si106": "N129 1.75, C107 1.87, C111 1.87, C116 1.91", "C107": "H108 1.09, H109 1.09, H110 1.09, Si106 1.87", "N129": "C128 1.45, C130 1.46, Si106 1.75"}, "bader_charges_e": {"H102": 0.42, "H105": 0.39, "Si106": 2.98, "C107": -0.76, "N129": -1.51, "sum over the atoms from the gas": 0.01}, "gap_eV": {"r²SCAN+rVV10": 3.68, "HSE06-D3(BJ)": 4.23}, "dipole_e_Å": 0.55}}, "vibrations": {"method": "r²SCAN+rVV10, harmonic, with imaginary wavenumbers written as negative", "moving_atoms": "C8H22NSi", "zero_point_energy_less_the_reactants_eV": 0.05, "wavenumbers_per_cm": [3331, 3109, 3103, 3094, 3092, 3091, 3088, 3083, 3081, 3079, 3057, 3051, 3049, 3014, 3006, 3000, 2989, 2988, 2984, 2982, 2941, 2936, 1519, 1509, 1501, 1498, 1495, 1485, 1478, 1475, 1473, 1471, 1465, 1450, 1449, 1443, 1439, 1432, 1412, 1380, 1380, 1291, 1279, 1266, 1240, 1225, 1208, 1205, 1172, 1165, 1117, 1077, 1022, 1020, 987, 952, 951, 949, 852, 839, 826, 787, 759, 701, 689, 640, 598, 553, 408, 396, 385, 353, 349, 317, 303, 294, 271, 263, 258, 246, 239, 217, 209, 205, 198, 184, 175, 150, 134, 74, 62, 51, 42, 36, 25, 10]}, "positions_Å": "N100 7.01 7.53 14.02; H102 7.20 8.23 14.73; N103 12.13 12.72 14.83; H105 11.36 12.18 15.20; Si106 8.55 9.48 17.08; C107 9.60 10.78 16.23; H108 10.64 10.59 16.48; H109 9.35 11.80 16.54; H110 9.52 10.70 15.14; C111 9.26 7.79 16.72; H112 9.40 7.66 15.64; H113 8.63 6.97 17.07; H114 10.23 7.68 17.20; C115 7.72 11.00 19.30; C116 8.60 9.79 18.97; C117 10.04 10.08 19.41; C118 8.08 8.57 19.74; H119 7.78 11.24 20.37; H120 8.02 11.90 18.75; H121 6.67 10.81 19.06; H122 10.43 11.00 18.96; H123 10.07 10.22 20.50; H124 10.72 9.26 19.17; H125 7.05 8.32 19.47; H126 8.70 7.69 19.56; H127 8.10 8.78 20.81; C128 5.92 8.63 16.87; N129 6.94 9.57 16.42; C130 6.34 10.85 16.05; H131 6.36 7.67 17.13; H132 5.36 9.00 17.74; H133 5.19 8.46 16.06; H134 7.10 11.55 15.71; H135 5.63 10.71 15.23; H136 5.79 11.31 16.88"}, "reactions": [{"sort": "exchange of its NMe₂ with the face's N–H", "equation": "N–H* + SiMe₂(tBu)(NMe₂) → N–SiMe₂(tBu)* + HNMe₂", "reacting_bonds": {"where_the_path's_search_began": "at an NH₂ bonded to one Si, with that group's own hydrogen", "bonds_to_form": ["H102–N129", "Si106–N100"], "bonds_to_break": ["N100–H102"], "bonds_free_to_break_or_stay": ["Si106–N129"]}, "outcome": "One saddle was found on the path.", "values": [{"quantity": "barrier, from the bound molecule to the highest saddle", "eV": {"r²SCAN+rVV10": 1.59, "HSE06-D3(BJ)": 1.58, "optB88-vdW": 1.57, "rev-vdW-DF2": 1.53, "ωB97M-V": 1.64, "r²SCAN+rVV10 in VASP": 1.59}, "agreement": "The slab's 5 methods with dispersion span 0.11 eV, or 7% of r²SCAN+rVV10's value."}, {"quantity": "energy of the highest saddle, from the reactants apart", "eV": {"r²SCAN+rVV10": 0.87, "HSE06-D3(BJ)": 0.8, "optB88-vdW": 0.71, "rev-vdW-DF2": 0.9, "ωB97M-V": 0.83, "r²SCAN+rVV10 in VASP": 0.85}, "agreement": "The slab's 5 methods with dispersion agree on the sign, and span 0.19 eV, or 22% of r²SCAN+rVV10's value."}, {"quantity": "reaction energy with all the products on the surface, from the reactants apart", "eV": {"r²SCAN+rVV10": -0.93, "HSE06-D3(BJ)": -1.1, "optB88-vdW": -1.07, "rev-vdW-DF2": -0.78, "ωB97M-V": -1.03, "r²SCAN+rVV10 in VASP": -0.95}, "agreement": "The slab's 5 methods with dispersion agree on the sign, and span 0.32 eV, or 34% of r²SCAN+rVV10's value."}, {"quantity": "reaction energy with the by-product in the gas, from the reactants apart", "eV": {"r²SCAN+rVV10": -0.58, "HSE06-D3(BJ)": -0.73, "optB88-vdW": -0.63, "rev-vdW-DF2": -0.49, "ωB97M-V": -0.63, "r²SCAN+rVV10 in VASP": -0.59}, "agreement": "The slab's 5 methods with dispersion agree on the sign, and span 0.24 eV, or 41% of r²SCAN+rVV10's value."}, {"quantity": "desorption energy of the by-product, which includes the surface's relaxation afterwards, with no barrier searched for", "eV": {"r²SCAN+rVV10": 0.35, "HSE06-D3(BJ)": 0.37, "optB88-vdW": 0.43, "rev-vdW-DF2": 0.29, "ωB97M-V": 0.4, "r²SCAN+rVV10 in VASP": 0.36}, "agreement": "The slab's 5 methods with dispersion agree on the sign, and span 0.14 eV, or 40% of r²SCAN+rVV10's value."}], "states": [{"state": "the path's start", "is": "a minimum", "energy_eV": -0.7, "lengths_Å": {"H102–N129": 2.21, "Si106–N100": 3.85, "N100–H102": 1.02, "Si106–N129": 1.75}, "bonded_neighbours_Å": {"N100": "H101 1.01, H102 1.02, Si64 1.70", "H102": "N100 1.02", "Si106": "N129 1.75, C111 1.87, C107 1.88, C116 1.91", "N129": "C130 1.46, C128 1.46, Si106 1.75"}, "bader_charges_e": {"N100": -1.6, "H102": 0.42, "Si106": 2.98, "N129": -1.51, "sum over the atoms from the gas": 0.0}, "gap_eV": {"r²SCAN+rVV10": 3.79, "HSE06-D3(BJ)": 4.43}, "dipole_e_Å": 0.36}, {"state": "the saddle", "is": "a saddle", "energy_eV": 0.87, "lengths_Å": {"H102–N129": 1.08, "Si106–N100": 2.31, "N100–H102": 1.63, "Si106–N129": 1.92}, "angles_deg": {"N100–H102–N129": 134, "Si106–N129–H102": 88, "H102–N100–Si106": 64, "N129–Si106–N100": 72}, "imaginary_wavenumber_per_cm": 141, "bonded_neighbours_Å": {"N100": "H101 1.02, Si64 1.69, Si106 2.31", "H102": "N129 1.08", "Si106": "C107 1.88, C111 1.89, C116 1.97, N129 1.92, N100 2.31", "N129": "H102 1.08, C130 1.47, C128 1.48, Si106 1.92"}, "bader_charges_e": {"N100": -1.79, "H102": 0.5, "Si106": 2.92, "N129": -1.36}, "gap_eV": {"r²SCAN+rVV10": 3.64, "HSE06-D3(BJ)": 4.27}, "dipole_e_Å": 0.41}, {"state": "the path's end", "is": "a minimum", "energy_eV": -0.93, "lengths_Å": {"H102–N129": 1.01, "Si106–N100": 1.76, "N100–H102": 3.38, "Si106–N129": 4.05}, "bonded_neighbours_Å": {"N100": "H101 1.02, Si64 1.72, Si106 1.76", "H102": "N129 1.01", "Si106": "N100 1.76, C107 1.87, C111 1.87, C116 1.92", "N129": "H102 1.01, C128 1.45, C130 1.45"}, "bader_charges_e": {"N100": -2.02, "H102": 0.36, "Si106": 2.98, "N129": -1.07}, "gap_eV": {"r²SCAN+rVV10": 4.0, "HSE06-D3(BJ)": 4.77}, "dipole_e_Å": 0.18}, {"state": "the surface after the step", "is": "a minimum", "lengths_Å": {"Si106–N100": 1.74}, "bonded_neighbours_Å": {"N100": "H101 1.02, Si64 1.71, Si106 1.74", "Si106": "N100 1.74, C107 1.87, C111 1.87, C116 1.90"}, "bader_charges_e": {"N100": -2.03, "Si106": 3.0}, "gap_eV": {"r²SCAN+rVV10": 3.92, "HSE06-D3(BJ)": 4.62}, "band_edges_from_the_vacuum_eV": {"r²SCAN+rVV10": {"highest_filled": -4.85, "lowest_empty": -0.93}, "HSE06-D3(BJ)": {"highest_filled": -5.48, "lowest_empty": -0.86}}, "dipole_e_Å": 0.27}, {"state": "the leaving gas", "is": "a molecule of C₂H₇N", "lengths_Å": {"H102–N129": 1.01}, "bonded_neighbours_Å": {"H102": "N129 1.01", "N129": "H102 1.01, C130 1.45, C128 1.45"}, "bader_charges_e": {"H102": 0.34, "N129": -1.03}, "homo_lumo_gap_eV": {"r²SCAN+rVV10": 5.15, "HSE06-D3(BJ)": 5.61}}], "vibrations_at_its_top": {"method": "r²SCAN+rVV10, harmonic, with imaginary wavenumbers written as negative", "moving_atoms": "C8H23N2Si", "zero_point_energy_less_the_reactants_eV": 0.07, "wavenumbers_per_cm": [3441, 3138, 3123, 3113, 3113, 3110, 3108, 3096, 3094, 3092, 3090, 3074, 3063, 3056, 3042, 3028, 3019, 3016, 3014, 2988, 2983, 2976, 2520, 1585, 1512, 1508, 1503, 1501, 1493, 1486, 1481, 1479, 1476, 1469, 1464, 1455, 1446, 1444, 1442, 1425, 1412, 1379, 1378, 1274, 1266, 1259, 1209, 1201, 1192, 1187, 1142, 1088, 1060, 1048, 1022, 1019, 1013, 949, 947, 940, 916, 843, 818, 817, 808, 781, 768, 702, 633, 563, 522, 507, 455, 424, 408, 383, 362, 354, 342, 325, 304, 297, 271, 270, 260, 243, 234, 224, 209, 195, 194, 180, 173, 136, 111, 102, 94, 56, 35, 25, 13, -137]}, "positions_Å": {"the saddle": "Si64 7.88 7.47 12.61; N100 6.96 7.43 14.03; H101 6.23 6.74 13.88; H102 6.08 8.62 14.72; Si106 7.15 7.61 16.32; C107 8.91 8.08 15.87; H108 9.34 7.23 15.32; H109 9.56 8.31 16.71; H110 8.94 8.91 15.17; C111 6.57 5.82 16.29; H112 7.37 5.22 15.86; H113 5.69 5.68 15.65; H114 6.33 5.42 17.27; C115 7.75 9.34 18.65; C116 7.18 7.97 18.25; C117 8.12 6.92 18.86; C118 5.81 7.83 18.93; H119 7.88 9.39 19.74; H120 8.73 9.54 18.21; H121 7.09 10.17 18.38; H122 9.12 6.95 18.43; H123 8.23 7.09 19.94; H124 7.74 5.90 18.74; H125 5.15 8.66 18.68; H126 5.30 6.90 18.66; H127 5.92 7.83 20.02; C128 4.38 8.38 15.84; N129 5.79 8.83 15.73; C130 5.91 10.27 16.03; H131 4.27 7.43 15.32; H132 4.09 8.27 16.88; H133 3.74 9.12 15.35; H134 6.95 10.58 15.99; H135 5.34 10.83 15.27; H136 5.50 10.50 17.01", "the surface after the step": "Si64 7.89 7.49 12.58; N100 6.99 7.50 14.03; H101 6.09 7.98 13.97; Si106 7.41 7.18 15.68; C107 9.27 7.24 15.88; H108 9.74 6.55 15.18; H109 9.56 6.93 16.89; H110 9.66 8.24 15.70; C111 6.82 5.47 16.20; H112 7.47 4.72 15.74; H113 5.80 5.29 15.88; H114 6.87 5.33 17.28; C115 6.92 9.91 16.22; C116 6.55 8.51 16.73; C117 7.00 8.37 18.19; C118 5.03 8.33 16.65; H119 6.49 10.67 16.88; H120 8.00 10.06 16.20; H121 6.52 10.08 15.22; H122 8.07 8.54 18.31; H123 6.48 9.12 18.81; H124 6.76 7.39 18.61; H125 4.66 8.43 15.63; H126 4.71 7.36 17.04; H127 4.53 9.11 17.25"}}], "rates": {"about": "Rates are by transition-state theory, from each named method's energies on r²SCAN+rVV10's structures, with a value for each temperature. The spread is the range of the methods' logarithms. rev-vdW-DF2 and optB88-vdW are close kin, so their agreement shows little. Gases are ideal, with their translation, rigid rotation, symmetry number and spin. Calculated vibrations are r²SCAN+rVV10's harmonic ones, of the whole molecule and of the surface's light atoms that it engages. A small imaginary one counts as real, and any under 50 cm⁻¹ is raised to that. Every site is taken to cover 0.2 nm², to match the calculated one, to ignore its neighbours and to trap each molecule that strikes it while it's empty. Desorption follows from that by detailed balance. “At once” marks a constant over kT/h, about 10¹³ s⁻¹, where this theory fails and no spread is given. A reaction's rate is how fast an unreacted site is converted for good, if that were its only reaction. A product can fall back until its by-product leaves, or until a further step uses it up, which is assumed to take a second. Only the time that a site spends unreacted is counted, so a rate can exceed that step's. The rate includes the wait for a molecule, so it can't exceed the collisions, and methods that all reach that limit may still differ on the barrier. Tunnelling, other conformers and a weakly bound molecule's free gliding are left out, so the spread isn't the whole error. These are single steps on an ideal face, and not rates of growth.", "celsius": [150, 250, 350, 450], "gas_pressure_Pa": 10, "log10_collisions_with_a_site_per_second": [4.3, 4.3, 4.2, 4.2], "the_whole_molecule": {"vibrations": "calculated", "entropy_of_adsorption_J_per_mol_K_at_250_C_and_1_bar": -199, "desorption": {"log10_prefactor_per_second_at_250_C": 18.4, "arrhenius_activation_energy_eV_at_250_C": {"r²SCAN+rVV10": 0.61, "optB88-vdW": 0.75, "HSE06-D3(BJ)": 0.66, "ωB97M-V": 0.69}, "log10_rate_constant_per_second": {"r²SCAN+rVV10": [11.2, 12.6, "at once", "at once"], "rev-vdW-DF2": [12.3, "at once", "at once", "at once"], "optB88-vdW": [9.5, 11.2, 12.4, 13.2], "HSE06-D3(BJ)": [10.6, 12.1, 13.1, "at once"], "ωB97M-V": [10.2, 11.8, 12.9, "at once"], "spread": [2.8, null, null, null]}}, "log10_share_of_sites_taken_if_it_did_not_react": {"r²SCAN+rVV10": [-6.9, -8.3, -9.3, -10.0], "rev-vdW-DF2": [-8.0, -9.2, -10.0, -10.6], "optB88-vdW": [-5.2, -7.0, -8.1, -9.0], "HSE06-D3(BJ)": [-6.3, -7.8, -8.9, -9.6], "ωB97M-V": [-5.9, -7.5, -8.6, -9.4], "spread": [2.8, 2.2, 1.9, 1.6]}}, "reactions": [{"equation": "N–H* + SiMe₂(tBu)(NMe₂) → N–SiMe₂(tBu)* + HNMe₂", "vibrations": "calculated", "over_its_transition_state_from_the_bound_molecule": {"log10_prefactor_per_second_at_250_C": 11.1, "arrhenius_activation_energy_eV_at_250_C": {"r²SCAN+rVV10": 1.58, "rev-vdW-DF2": 1.52, "optB88-vdW": 1.56, "HSE06-D3(BJ)": 1.57, "ωB97M-V": 1.63}, "log10_rate_constant_per_second": {"r²SCAN+rVV10": [-7.7, -4.1, -1.7, 0.1], "rev-vdW-DF2": [-7.0, -3.5, -1.2, 0.5], "optB88-vdW": [-7.5, -3.9, -1.5, 0.2], "HSE06-D3(BJ)": [-7.6, -4.0, -1.6, 0.2], "ωB97M-V": [-8.3, -4.6, -2.1, -0.3], "spread": [1.3, 1.1, 0.9, 0.8]}}, "log10_reverse_rate_constant_per_second": {"r²SCAN+rVV10": [-9.8, -5.8, -3.0, -1.1], "rev-vdW-DF2": [-8.5, -4.7, -2.2, -0.3], "optB88-vdW": [-9.6, -5.6, -2.9, -1.0], "HSE06-D3(BJ)": [-11.1, -6.9, -4.0, -1.9], "ωB97M-V": [-10.7, -6.5, -3.7, -1.6], "spread": [2.6, 2.2, 1.8, 1.6]}, "desorption_of_its_by_product": {"log10_rate_constant_per_second": {"r²SCAN+rVV10": ["at once", "at once", "at once", "at once"], "rev-vdW-DF2": ["at once", "at once", "at once", "at once"], "optB88-vdW": [12.9, "at once", "at once", "at once"], "HSE06-D3(BJ)": ["at once", "at once", "at once", "at once"], "ωB97M-V": ["at once", "at once", "at once", "at once"]}}, "log10_chance_that_a_colliding_molecule_reacts_before_it_leaves": {"r²SCAN+rVV10": [-18.9, -16.7, -15.2, -14.1], "rev-vdW-DF2": [-19.3, -17.0, -15.4, -14.3], "optB88-vdW": [-17.0, -15.2, -13.9, -13.0], "HSE06-D3(BJ)": [-18.1, -16.1, -14.7, -13.6], "ωB97M-V": [-18.5, -16.4, -14.9, -13.8], "spread": [2.3, 1.8, 1.5, 1.3]}, "log10_rate_per_site_per_second": {"r²SCAN+rVV10": [-14.6, -12.4, -10.9, -9.9], "rev-vdW-DF2": [-15.0, -12.7, -11.2, -10.1], "optB88-vdW": [-12.7, -10.9, -9.7, -8.8], "HSE06-D3(BJ)": [-13.8, -11.8, -10.5, -9.4], "ωB97M-V": [-14.2, -12.1, -10.7, -9.7], "spread": [2.3, 1.8, 1.5, 1.3]}}]}, "run_times": ["relaxations with a learned potential, and not DFT, 2 runs (136 atoms): 2 to 48 s each on one shared H100.", "anneals by molecular dynamics, and relaxations with a learned potential, and not DFT, 2 runs (126 to 136 atoms): 29 to 55 s each on one shared H100.", "search for poses with the learned potential PET-MAD-S 1.6.0 and D3 (136 atoms): 2,264 s on 16 vCPUs (AMD EPYC).", "r²SCAN+rVV10 relaxation in our DFT code, with the learned potential PET-MAD choosing the steps, 11 runs (105 to 136 atoms): 33 to 417 s each on 16 vCPUs (AMD EPYC, Intel Xeon).", "r²SCAN+rVV10 single point in our DFT code, with a search for lower electronic states, 9 runs (105 to 136 atoms): 37 to 174 s each on 16 vCPUs (AMD EPYC, Intel Xeon).", "r²SCAN+rVV10 relaxation of a molecule in our DFT code, with the learned potential PET-MAD choosing the steps, 2 runs (10 to 31 atoms): 38 to 48 s each on 8 vCPUs (AMD EPYC, Intel Xeon).", "r²SCAN+rVV10 single point of a molecule in our DFT code, with a search for lower electronic states, 2 runs (10 to 31 atoms): 34 to 47 s each on 8 vCPUs (AMD EPYC, Intel Xeon).", "search for the step's paths with the learned potential PET-MAD and D3(BJ) (136 atoms): 3,978 s on 16 vCPUs (AMD EPYC).", "first guesses at the step's saddles with the learned potential PET-MAD and D3(BJ) (136 atoms): 501 s on 16 vCPUs (Intel Xeon).", "searches for saddles and their ends with a learned potential, and not DFT, 3 runs (136 atoms): 45 to 233 s each on one shared H100.", "checks of the proposed structures with the learned potential PET-MAD and D3(BJ) (136 atoms): 354 s on 8 vCPUs (Intel Xeon).", "r²SCAN+rVV10 search for saddles and their ends in our DFT code, with the learned potential PET-MAD choosing the steps (136 atoms): 617 s on 32 vCPUs (AMD EPYC).", "rev-vdW-DF2 single point of a molecule in our DFT code, with a search for lower electronic states, 2 runs (10 to 31 atoms): 23 to 50 s each on 8 vCPUs (Intel Xeon).", "optB88-vdW single point of a molecule in our DFT code, with a search for lower electronic states, 2 runs (10 to 31 atoms): 24 to 55 s each on 8 vCPUs (Intel Xeon).", "HSE06-D3(BJ) single point of a molecule in our DFT code, with a search for lower electronic states (31 atoms): 82 s on 16 vCPUs (Intel Xeon).", "ωB97M-V single point of a molecule in our DFT code, with a search for lower electronic states (31 atoms): 127 s on 16 vCPUs (Intel Xeon).", "HSE06-D3(BJ) single point of a molecule in our DFT code, with a search for lower electronic states (10 atoms): 29 s on 8 vCPUs (Intel Xeon).", "ωB97M-V single point of a molecule in our DFT code, with a search for lower electronic states (10 atoms): 84 s on 8 vCPUs (Intel Xeon).", "rev-vdW-DF2 single point in our DFT code, with a search for lower electronic states, 2 runs (105 to 136 atoms): 24 to 38 s each on 16 vCPUs (AMD EPYC).", "optB88-vdW single point in our DFT code, with a search for lower electronic states, 2 runs (105 to 136 atoms): 27 to 36 s each on 16 vCPUs (AMD EPYC).", "HSE06-D3(BJ) single point in our DFT code, with a search for lower electronic states (105 atoms): 12 s on one H200.", "ωB97M-V single point in our DFT code, with a search for lower electronic states (105 atoms): 26 s on one H200.", "rev-vdW-DF2 single points on 4 structures in our DFT code, with a search for lower electronic states (136 atoms): 202 s on 16 vCPUs (Intel Xeon).", "optB88-vdW single points on 4 structures in our DFT code, with a search for lower electronic states (136 atoms): 195 s on 16 vCPUs (Intel Xeon).", "HSE06-D3(BJ) single points on 4 structures in our DFT code, with a search for lower electronic states (136 atoms): 773 s on 16 vCPUs (Intel Xeon).", "ωB97M-V single points on 4 structures in our DFT code, with a search for lower electronic states (136 atoms): 1,527 s on 16 vCPUs (AMD EPYC).", "r²SCAN+rVV10 force constants by finite differences in our DFT code, 13 runs (105 to 136 atoms): 51 to 2,244 s each on 16 vCPUs (AMD EPYC, Intel Xeon).", "r²SCAN+rVV10 force constants by finite differences in our DFT code, 2 runs (10 to 31 atoms): 168 to 2,394 s each on 8 vCPUs (AMD EPYC, Intel Xeon).", "HSE06-D3(BJ) single point in our DFT code, with a search for lower electronic states (136 atoms): 689 s on 16 vCPUs (Intel Xeon).", "ωB97M-V single point in our DFT code, with a search for lower electronic states (136 atoms): 475 s on 16 vCPUs (AMD EPYC)."]}